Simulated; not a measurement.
{"formula": "K6MnS4", "space_group": "P6_3mc", "property": "lattice thermal conductivity", "of": {"temperature_K": 300}, "method": {"name": "the phonons' Boltzmann equation with three-phonon, four-phonon and isotope scattering but none by spins, and wave-like tunnelling between branches, on forces from r²SCAN+rVV10", "program": "The DFT code, phono3py 4.13 and FourPhonon 1.3, with our own scripts for the force constants", "known_error": "In our test of r²SCAN near 300 K on 44 crystals that are bonded in three dimensions, it lay typically 13% above single crystals' measured values and 50% above polycrystals', and one in ten was off by a factor of 2. None of those was a metal or a magnet, or held hydrogen."}, "notes": ["The conductivity is a mean over directions, for the perfect lattice as it is at 0 K, whether or not that survives to this temperature.", "The force constants were fitted to the forces in 64 randomly displaced supercells, with Born charges found by perturbation theory with PBEsol+U, on the crystal as relaxed in that, with a U of 3.9 eV on Mn.", "The forces are those of the antiferromagnetic state that was calculated, at 0 K. Heat that the spins carry is left out, and so is their scattering of phonons. That scattering would lower the lattice's part, above all where the spins are disordered. In our test at 300 K, MnF₂, MnO and MnTe, and NiO and Fe₂O₃ with a U, came out at 0.7 to 1.4 times their measured conductivities, but Cr₂O₃ at 3.4 times.", "The strongest bonds set the cubic forces' share, which says little of a loosely held atom.", "The carriers' medians are weighted by the heat that each mode carries, and that of the free path needn't be the product of the other two. These medians follow whichever modes still carry the heat, so more scattering can raise them.", "Branches are counted from the lowest at each wavevector.", "The phonons' mesh has 343 wavevectors, and a listed mode's share of the heat is that of all its equivalent wavevectors together. The modes nearest Γ also stand for the longer waves that the mesh misses, so their shares, and those of the lowest frequencies, depend on the mesh.", "Tunnelling between branches is in the conductivity, and is left out of the shares of the heat and of the medians.", "An element's sites are numbered in the order in which the structure lists them.", "The heat capacity and the diffusivity too are the vibrations' alone.", "Wavevectors q are in the reciprocal axes of the conventional cell.", "The remaining notes are on the crystal's structure and ground state.", "Without a U, the gap in r²SCAN+rVV10 of a compound with moments on an open d shell can be several times too narrow.", "r²SCAN+rVV10 can choose the wrong magnetic order, or give one to a crystal that really has none."], "structure": {"cell": {"a": 9.815, "c": 7.583}, "sites": [["K", "6c", 0.1467, 0.8533, 0], ["K", "6c", 0.4717, 0.5283, 0.3199], ["Mn", "2b", "1/3", "2/3", 0.704], ["S", "2b", "1/3", "2/3", 0.0272], ["S", "6c", 0.196, 0.804, 0.6048]], "relaxed_in": "r²SCAN+rVV10", "starting_structure": "a measured one from the Crystallography Open Database"}, "values": {"conductivity_W_per_m_K": 1.4, "conductivity_by_axis_W_per_m_K": {"a": 1.4, "b": 1.4, "c": 1.4}, "isotopically_pure_conductivity_W_per_m_K": 1.4, "conductivity_in_100_nm_grains_W_per_m_K": 1.1, "conductivity_by_axis_within_one_100_nm_grain_W_per_m_K": {"a": 1.0, "b": 1.0, "c": 1.1}, "frequency_below_which_heat_is_carried_in_100_nm_grains_cm-1": {"50%": 40, "90%": 120}, "percent_of_heat_by_the_lowest_three_branches_in_100_nm_grains": 68, "lattice_thermal_diffusivity_mm2_per_s": 1.0, "isochoric_heat_capacity_MJ_per_m3_K": 1.37, "heat_carriers": {"median_free_path_nm": 27, "median_speed_km_per_s": 2.2, "median_lifetime_ps": 11, "percent_of_heat_capacity_that_carries_half_the_heat": 0.58}, "frequency_below_which_heat_is_carried_cm-1": {"50%": 36, "90%": 104}, "percent_of_heat_by_frequency_cm-1": {"0 to 20": 17, "20 to 40": 44, "40 to 60": 19, "60 to 80": 8, "80 to 100": 2, "100 to 120": 3, "120 to 140": 3, "over 140": 4}, "percent_of_heat_by_branch": {"1": 26, "2": 25, "3": 26, "4": 3, "5": 3, "6": 2, "7 to 66": 16}, "modes_that_carry_the_most_heat": [{"branch": 3, "at": "q = (1/7, 0, 0)", "equivalent_wavevectors": 6, "frequency_cm-1": 25, "speed_km_per_s": 4.5, "lifetime_ps": 22, "percent_of_heat": 7.4}, {"branch": 3, "at": "q = (1/7, 0, 1/7)", "equivalent_wavevectors": 12, "frequency_cm-1": 36, "speed_km_per_s": 4.0, "lifetime_ps": 12, "percent_of_heat": 6.3}, {"branch": 1, "at": "q = (1/7, 0, 1/7)", "equivalent_wavevectors": 12, "frequency_cm-1": 19, "speed_km_per_s": 2.2, "lifetime_ps": 38, "percent_of_heat": 6.0}, {"branch": 2, "at": "q = (1/7, 0, 0)", "equivalent_wavevectors": 6, "frequency_cm-1": 14, "speed_km_per_s": 2.5, "lifetime_ps": 46, "percent_of_heat": 4.6}, {"branch": 2, "at": "q = (1/7, 0, 1/7)", "equivalent_wavevectors": 12, "frequency_cm-1": 20, "speed_km_per_s": 2.3, "lifetime_ps": 24, "percent_of_heat": 4.2}, {"branch": 1, "at": "q = (1/7, 0, 0)", "equivalent_wavevectors": 6, "frequency_cm-1": 13, "speed_km_per_s": 2.4, "lifetime_ps": 38, "percent_of_heat": 3.5}, {"branch": 3, "at": "q = (0, 0, 1/7)", "equivalent_wavevectors": 2, "frequency_cm-1": 25, "speed_km_per_s": 3.9, "lifetime_ps": 26, "percent_of_heat": 3.0}, {"branch": 3, "at": "q = (1/7, 1/7, 1/7)", "equivalent_wavevectors": 12, "frequency_cm-1": 49, "speed_km_per_s": 3.4, "lifetime_ps": 7.2, "percent_of_heat": 2.1}], "heat_capacity_weighted_anharmonic_linewidth_percent_of_frequency": 3.1, "cubic_forces_at_classical_thermal_displacements_percent_of_harmonic": 26, "four_phonon_percent_of_heat_carrying_phonons_scattering": 8, "tunnelling_percent_of_conductivity": 17}, "ground_state": {"method": "r²SCAN+rVV10", "program": "dft", "energy_above_hull_meV_per_atom": 0, "magnetic_order": "antiferromagnetic"}, "notes_on_the_results": {"notes": ["The conductivity would be 7% higher without four-phonon scattering, and unchanged in the relaxation-time approximation.", "Our own correction for the longest sound waves, which phono3py's mesh samples poorly, gives 13% of the conductivity.", "The grains' walls are taken to scatter every phonon. The conductivity in grains includes 0.23 W/(m K) of tunnelling, which was calculated again with the walls' scattering added to the modes' widths. The values by axis within one grain include tunnelling.", "Tunnelling isn't calculated again for the mean values without four-phonon scattering and with one isotope of each element, but is held at 0.23 W/(m K).", "By the fitted force constants, the lowest optical mode at Γ is 67 cm⁻¹, moving the atoms mostly perpendicular to c, with 76% of its kinetic energy on K (51% on K1 and 25% on K2) and 23% on S (19% on S1); and the lowest mode of the waves that double the cell, at M, is 38 cm⁻¹, moving the atoms mostly perpendicular to c, with 54% of its kinetic energy on K (27% on K2 and 27% on K1), 31% on S (21% on S2) and 16% on Mn. Under 40 cm⁻¹ the fit can be off by tens of cm⁻¹, and can hide a weak instability. A mode can be low because its atoms are heavy, so these shares needn't show which atom is held most loosely.", "A separate calculation of its harmonic spectrum, by frozen waves, found no imaginary mode at its own wavevectors."]}, "run_times": {"this_property": ["Drawing of randomly displaced supercells: 2 s on 4 vCPUs (Intel Xeon).", "r²SCAN+rVV10 single point, 68 runs (spin-polarised): from 18 s (66 atoms, 3 k-points) to 4.2 min (110 atoms, 12 k-points) on 16 vCPUs, summing to 50 min.", "PBEsol+U single point (22 atoms, 3×3×3 k-mesh, spin-polarised): 29 s on 4 vCPUs (AMD EPYC).", "PBEsol+U single point (22 atoms, 80 k-points, spin-polarised): 17 s on 16 vCPUs (AMD EPYC).", "PBEsol+U relaxation (22 atoms, 3×3×3 k-mesh, spin-polarised, 4 steps): 16 s on 16 vCPUs (AMD EPYC).", "PBEsol+U single point with band energies, 2 runs (22 atoms, 80 k-points, spin-polarised): 27 s (bands at 16 k-points) and 43 s (bands at 51 k-points) on 16 vCPUs (AMD EPYC).", "PBEsol+U DFPT permittivity and Born charges with their ground state (22 atoms, 36 k-points, further k-points of its own for the field's response, spin-polarised): 92 s on 16 vCPUs (AMD EPYC).", "phono3py and FourPhonon, phonon Boltzmann transport with three-phonon scattering and randomly sampled four-phonon processes, after a fit of force constants to given forces (22 atoms, 343 three-phonon q-points): 2.2 min on 16 vCPUs (AMD EPYC).", "Together these used 15 vCPU-hours."]}}